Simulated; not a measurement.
{"formula": "CmI3", "space_group": "R-3", "property": "refractive index and optical absorption", "method": {"name": "r²SCAN+rVV10 by independent particles, moved to HSE06's gap, without excitons, local fields, phonons or spin–orbit coupling", "program": "dft", "known_error": "We have no test on magnets, and in our tests on 54 other crystals with direct gaps over 1.2 eV, it missed the refractive index measured below the gap by 3% on average."}, "notes": ["Spin–orbit coupling, which is left out, narrows the band gap by an estimated 0.57 eV, and may move the onsets by as much. A solar cell's efficiency could be far from this one.", "The onsets share the error of HSE06's gap. We have no test on such magnets, and in our tests on four magnetic dioxides of actinides HSE06 missed the measured gap by 0.3 eV on average.", "The remaining notes are on the crystal's structure and ground state.", "Nearly all the compounds of Cm from which the hull is built are copies of like elements' compounds, so a missing competing phase is likelier than usual.", "The gap of a halide in r²SCAN+rVV10 is typically 25 to 35% too narrow, by our tests.", "With spin–orbit coupling a gap in r²SCAN+rVV10 is usually too narrow, so it needn't be nearer the real one than the gap without.", "r²SCAN+rVV10 can choose the wrong magnetic order, or give one to a crystal that really has none."], "values": {"refractive_index_at_long_wavelengths": 2.04, "electronic_permittivity": 4.18, "refractive_index_at_589_nm": 2.11, "refractive_index_at_589_nm_by_polarisation": {"across c": 2.13, "along c": 2.09}, "birefringence_at_long_wavelengths": 0.032, "birefringence_at_589_nm": 0.041, "abbe_number": 21, "onset_of_direct_absorption_at_1_per_μm_eV": 4.18, "onset_above_band_gap_eV": 0.42, "onset_of_direct_absorption_at_10_per_μm_eV": 4.33, "direct_absorption_at_589_nm_per_μm": 0, "efficiency_of_an_ideal_solar_cell_0.5_μm_thick_by_direct_absorption_percent": 0.0}, "structure": {"cell": {"a": 7.626, "c": 20.905}, "sites": [["Cm", "6c", 0, 0, 0.1663], ["I", "18f", 0.001, 0.3415, 0.4148]], "relaxed_in": "r²SCAN+rVV10", "starting_structure": "a guess, made by putting other elements into another crystal's structure, with its cell estimated from like compounds, by learned potentials and a fit to DFT's volumes"}, "ground_state": {"method": "r²SCAN+rVV10", "program": "dft", "energy_above_hull_meV_per_atom": 11, "magnetic_order": "antiferromagnetic"}, "notes_on_the_results": {"notes": ["Every transition is moved up by 1.29 eV, which makes the least direct gap 4.05 eV, as in HSE06. The band gap in HSE06 is 3.76 eV, and without phonons nothing is absorbed between the two.", "The transition across r²SCAN+rVV10's least direct gap, at Γ, is weak: its Kane energy 2|p|²/m is 0.03 eV, as a mean over polarisations (0.00 across c and 0.10 along c). That is summed over the 2 transitions within about 0.03 eV of the lowest. The first transition at that point whose mean Kane energy is 1 eV or more lies 1.36 eV higher.", "The polarisations' onsets lie close together: their spread, from where one reaches 1 per μm to where all do, is 0.02 eV.", "Up to 11 eV, the mean ε₂, smoothed by 0.1 eV, has peaks of 2.3 at 4.5 eV, 6.9 at 5.5 eV, 6.2 at 7.9 eV and 6.1 at 8.8 eV.", "In a magnet one shift for all transitions is crude, and those within an ion's own shell, which colour many such crystals, are missing. Local fields would lower the index and the absorption most for light polarised perpendicular to its layers. In our tests on four layered semiconductors, that index less the one within the layers was 0.2 to 0.6 too high, so a large birefringence may be half the real one, and a small one many times too small or of the wrong sign. If p, d or f levels of Cm and I form a band edge, spin–orbit coupling mixes them, which can brighten a weak or forbidden transition, though not one that parity forbids. r²SCAN+rVV10 misplaces the f levels of Cm, so the transitions from or to them are unreliable.", "The remaining notes are on the crystal's structure and ground state.", "The crystal lies 11 meV per atom above another structure of this formula, one built by analogy with a form of CeI₃, in space group Cmcm."]}, "run_times": {"this_property": ["HSE06 single point with band energies (8 atoms, 25 k-points, bands at 3 k-points, spin-polarised): 3.8 min on 16 vCPUs (Intel Xeon).", "r²SCAN+rVV10 single point with independent-particle optics, 2 runs (8 atoms, 5×5×5 k-mesh, spin-polarised): 66 s (1 k-point for the optics, 47 empty bands) and 6.3 min (83 empty bands, k·p interpolation between the k-points) on 16 vCPUs.", "Together these used 3.0 vCPU-hours."]}}